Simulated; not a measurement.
{"formula": "MgSnAsP", "space_group": "I2_12_12_1", "property": "Seebeck coefficient against doping and temperature", "of": {"carriers": "holes"}, "method": {"name": "Boltzmann equation at a constant relaxation time, on HSE06's bands with spin–orbit coupling, as our own script fitted them to its levels and r²SCAN's", "program": "The DFT code and BoltzTraP2 26.3.1"}, "notes": ["BoltzTraP2 interpolated the bands from 269 k-points that symmetry leaves distinct, and misses further points near the edges by about 2 meV.", "Each mass is that of one parabolic band with as many holes and the same conductivity or Seebeck coefficient.", "The values without an axis are for grains of all orientations side by side.", "While one sign of carrier conducts, the coefficient depends on how the relaxation time changes with energy, and not on its length. The second set of values has scattering in proportion to the density of states, which in doped crystals missed measurements by more, nearly always falling short, and sometimes had the wrong sign.", "Doping only moves the Fermi level in the static crystal's bands, which is crude at 10²¹ per cm³. Phonon drag and polarons are left out, and whether the crystal can be so doped or so heated isn't calculated.", "The remaining notes are on the crystal's structure and ground state.", "The gap in r²SCAN+rVV10 is typically 20 to 30% too narrow, by our tests."], "caution": "Some of these results are doubtful; see the notes after them.", "values": {"net_doping_per_cm3": [1e+18, 1e+19, 1e+20, 1e+21], "seebeck_coefficient_microvolt_per_K": {"300 K": [487, 298, 141, 56], "600 K": [618, 422, 238, 102], "900 K": [691, 494, 302, 138]}, "seebeck_coefficient_with_scattering_by_density_of_states_microvolt_per_K": {"300 K": [363, 185, 73, 27], "600 K": [507, 313, 146, 49], "900 K": [587, 390, 206, 71]}, "seebeck_coefficient_by_axis_microvolt_per_K": {"a": {"300 K": [493, 301, 139, 56], "600 K": [618, 421, 237, 102], "900 K": [691, 493, 301, 138]}, "b": {"300 K": [494, 303, 141, 58], "600 K": [622, 425, 241, 104], "900 K": [694, 496, 304, 139]}, "c": {"300 K": [475, 290, 142, 53], "600 K": [616, 419, 237, 100], "900 K": [689, 492, 300, 137]}}, "conductivity_over_relaxation_time_1e18_per_ohm_m_s": {"300 K": [0.046, 0.45, 4.2, 36], "600 K": [0.04, 0.4, 3.9, 36], "900 K": [0.037, 0.37, 3.7, 34]}, "conductivity_over_relaxation_time_by_axis_1e18_per_ohm_m_s": {"a": {"300 K": [0.045, 0.45, 4.2, 36], "600 K": [0.041, 0.4, 3.9, 35], "900 K": [0.037, 0.37, 3.7, 34]}, "b": {"300 K": [0.042, 0.42, 4.0, 36], "600 K": [0.039, 0.39, 3.8, 35], "900 K": [0.036, 0.36, 3.6, 34]}, "c": {"300 K": [0.05, 0.48, 4.3, 37], "600 K": [0.042, 0.42, 4.0, 36], "900 K": [0.039, 0.38, 3.8, 34]}}, "undoped_seebeck_coefficient_microvolt_per_K": {"900 K": -566}, "undoped_seebeck_coefficient_with_scattering_by_density_of_states_microvolt_per_K": {"900 K": -939}, "undoped_seebeck_coefficient_by_axis_microvolt_per_K": {"a": {"900 K": -566}, "b": {"900 K": -582}, "c": {"900 K": -552}}, "undoped_conductivity_over_relaxation_time_1e18_per_ohm_m_s": {"900 K": 0.00011}, "undoped_conductivity_over_relaxation_time_by_axis_1e18_per_ohm_m_s": {"a": {"900 K": 0.00011}, "b": {"900 K": 0.00011}, "c": {"900 K": 0.00011}}, "undoped_carriers_of_each_sign_per_cm3": {"900 K": 650000000000000.0}, "fermi_level_below_the_valence_band_top_eV": {"300 K": [-0.07, 0.0, 0.08, 0.27], "600 K": [-0.21, -0.09, 0.04, 0.25], "900 K": [-0.39, -0.21, -0.02, 0.23]}, "conductivity_mass_in_electron_masses": {"300 K": [0.62, 0.63, 0.68, 0.78], "600 K": [0.7, 0.7, 0.72, 0.79], "900 K": [0.75, 0.75, 0.77, 0.83]}, "seebeck_mass_in_electron_masses": {"300 K": [0.95, 1.0, 1.2, 1.9], "600 K": [1.3, 1.3, 1.4, 1.8], "900 K": [1.5, 1.6, 1.6, 1.8]}, "highest_power_factor_over_relaxation_time_1e10_W_per_m_K2_s": {"300 K": 11, "600 K": 37, "900 K": 64}, "doping_at_that_power_factor_per_cm3": {"300 K": 1e+21, "600 K": 1e+21, "900 K": 1e+21}, "seebeck_coefficient_at_that_power_factor_microvolt_per_K": {"300 K": 56, "600 K": 102, "900 K": 138}, "with_a_coefficient_of_at_least_100_microvolt_per_K": {"highest_power_factor_over_relaxation_time_1e10_W_per_m_K2_s": {"300 K": 9.2}, "doping_at_that_power_factor_per_cm3": {"300 K": 2e+20}, "seebeck_coefficient_at_that_power_factor_microvolt_per_K": {"300 K": 100}}, "gap_of_these_bands_eV": 1.7}, "structure": {"cell": {"a": 5.934, "b": 6.011, "c": 11.674}, "sites": [["Mg", "4c", 0, 0.25, 0.1169], ["Sn", "4c", 0, 0.25, 0.6235], ["As", "4a", 0.7562, 0, 0.25], ["P", "4b", 0.25, 0.9916, 0]], "relaxed_in": "r²SCAN+rVV10", "starting_structure": "a calculated one from the Open Quantum Materials Database"}, "ground_state": {"method": "r²SCAN+rVV10", "program": "dft", "energy_above_hull_meV_per_atom": 3, "magnetic_order": "none"}, "notes_on_the_results": {"notes": ["The bands are r²SCAN's, corrected by a fit to HSE06's own levels at 54 k-points. Near the edges the fit misses a point that is left out of it by about 2 meV, on average.", "The bands have a gap of 1.70 eV, against a gap of 1.38 eV in r²SCAN with spin–orbit coupling.", "Within 0.3 eV of their top, the valence bands have maxima at Γ (one valley), at Γ (one valley, 0.04 eV lower) and at Γ (one valley, 0.26 eV lower).", "The undoped values hang on the gap, and the coefficient above all on the assumption that electrons and holes have the same relaxation time. At 900 K they hold only for a perfect crystal, since a real one's defects can outnumber so few carriers. At 900 K the coefficient can be tens of μV/K off, since the sums count no state over 18 kT from the Fermi level. At 300 and 600 K the gap is too wide for the sums to give them.", "The highest power factor is sought among the dopings of 10¹⁷ to 10²¹ per cm³ that give the coefficient the carriers' own sign, and leave the Fermi level within 0.5 eV of the gap. At 300, 600 and 900 K it is still rising at one of those limits. At 300 K its coefficient is under 100 μV/K in size, so the carriers' own conduction of heat would leave a poor thermoelectric."], "on_the_method": {"known_error": "In our only tests with gaps over 1 eV in r²SCAN, on three oxides and TiCoSb, whose gaps reach 2.2 eV, it fell short of all 14 measured coefficients, typically by a third."}}, "run_times": {"this_property": ["r²SCAN single point, 2 runs (8 atoms): 4 s (48 k-points) and 14 s (200 k-points) on 4 vCPUs.", "r²SCAN single point with band energies, 2 runs (8 atoms, 48 k-points): 14 s (bands at 19 k-points) and 22 s (bands at 76 k-points) on 4 vCPUs.", "r²SCAN+SOC single point with band energies, 4 runs (8 atoms, 48 k-points): from 12 s (bands at 17 k-points) to 38 s (bands at 142 k-points) on 16 vCPUs (AMD EPYC), summing to 1.7 min.", "r²SCAN+SOC single point with band energies (8 atoms, 48 k-points, bands at 6 k-points): 23 s on 4 vCPUs (AMD EPYC).", "Gaussian-process model of a hybrid's correction to the bands, 3 runs: 2 s each on 4 vCPUs (AMD EPYC), summing to 6 s.", "HSE06+SOC single point with band energies, 2 runs (8 atoms, 16 k-points, light settings): 3.2 min (bands at 20 k-points) and 3.9 min (bands at 28 k-points) on 16 vCPUs (AMD EPYC).", "BoltzTraP2, band interpolation and Boltzmann transport (8 atoms, 16 bands, 269 irreducible k-points): 19 s on 4 vCPUs (AMD EPYC).", "BoltzTraP2, band interpolation and search for valleys (8 atoms, 16 bands, 269 irreducible k-points): 14 s on 4 vCPUs (AMD EPYC).", "Together these used 2.5 vCPU-hours."]}}